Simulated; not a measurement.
{"formula": "Sb2Te3", "space_group": "R-3m", "property": "relaxed structure and ground state", "method": {"name": "vdW-DF2", "program": "VASP 6.6.1", "in_general": "The crystal is relaxed with density functional theory in VASP, a plane-wave PAW code, using vdW-DF2, a nonlocal van der Waals functional, with spin. DFT starts from a learned potential's guess (PET-MAD or PET-OMat) where that lies near the starting structure, and from the starting structure too where the guess goes far. A few collinear magnetic orders are tried wherever a moment survives, and the relaxation keeps the starting symmetry unless such an order lowers it. All this is at 0 K, for perfectly ordered crystals, without zero-point energy, spin–orbit coupling or a Hubbard U. VASP gives the energies, forces and stresses, and our own optimiser moves the atoms and the cell, with the stress corrected for the finite cutoff.", "caveats": ["Spin–orbit coupling, which is left out, may narrow or close this gap. In our tests on 257 tellurides, pooled over methods from PBE and r²SCAN to hybrids and G₀W₀, it took 0.2 eV off the gap in the median, and up to 0.6."]}, "values": {"volume_Å3_per_atom": 38.49, "density_g_per_cm3": 5.4, "formation_energy_eV_per_atom": -0.097, "band_gap_eV": 0.23, "least_direct_gap_eV": 0.23, "magnetic_order": "none"}, "structure": {"cell": {"a": 4.514, "c": 32.722}, "sites": [["Sb", "6c", 0, 0, 0.3973], ["Te", "3a", 0, 0, 0], ["Te", "6c", 0, 0, 0.2167]], "relaxed_in": "vdW-DF2", "starting_structure": "a measured one from the Crystallography Open Database", "before_relaxation": {"space_group": "R-3m", "cell": {"a": 4.264, "c": 30.458}, "sites": [["Sb", "6c", 0, 0, 0.3988], ["Te", "3a", 0, 0, 0], ["Te", "6c", 0, 0, 0.2128]]}}, "measured": ["Measured at 302 K: a = 4.264 Å and c = 30.458 Å (Anderson and Krause, Acta Crystallographica B, 1974; COD 9007590). The relaxed volume is 20.4% larger. In the measured cell, the relaxed fractional coordinates put every atom within 0.12 Å of its measured place."], "notes_on_the_results": {"notes": ["Relaxed Sb₂Te₃: space group R-3m, 5 atoms in the primitive cell, 38.49 Å³ per atom, 5.40 g/cm³", "Neighbours: Sb has 6 Te (3 at 3.12 and 3 at 3.34 Å) [SbTe₆ octahedron, angles 85 to 92°]. Te1 has 6 Sb at 3.34 Å. Te2 has 3 Sb at 3.12 Å.", "The strongest bonds, judged by their lengths, form layers, and the shortest contact between those is Te–Te at 4.19 Å.", "DFT ends in this structure both from the starting structure and from a learned potential's guess.", "Formation energy: −0.097 eV per atom, from rhombohedral Sb (space group R-3m) and trigonal Te (space group P3_121).", "Magnetism: no moments survive from a start with parallel spins.", "Band gap (vdW-DF2): 0.23 eV, direct, at Γ. Spin–orbit coupling, which is left out, may narrow or close this gap. In our tests on 257 tellurides, pooled over methods from PBE and r²SCAN to hybrids and G₀W₀, it took 0.2 eV off the gap in the median, and up to 0.6."]}, "run_times": {"this_calculation": ["VASP, vdW-DF2 single point, 2 runs (5 atoms, spin-polarised, light settings): 20 s (49 k-points) and 26 s (32 k-points) on 16 vCPUs (AMD EPYC).", "The learned potential PET-OMat, finite-difference Hessian to precondition DFT's relaxation, 5 runs (5 atoms): 6 to 9 s each on 4 vCPUs (AMD EPYC), summing to 39 s.", "VASP, vdW-DF2 relaxation, 5 runs (5 atoms): from 79 s (50 k-points, 3 steps) to 2.1 min (121 k-points, 4 steps) on 16 vCPUs, summing to 9.3 min.", "VASP, vdW-DF2 single point with band energies (5 atoms, 98 k-points, bands at 137 k-points): 90 s on 16 vCPUs (Intel Xeon).", "Together these used 3.1 vCPU-hours."]}}